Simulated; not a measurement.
{"formula": "CsAgCl2", "space_group": "P4/nmm", "property": "relaxed structure and formation energy", "method": {"name": "r²SCAN+rVV10", "program": "dft", "known_error": "On compounds with a large volume per atom in our tests, it missed measured formation enthalpies by 0.06 eV per atom and volumes by 1.7% on average. Its competing phases and elements may have used any of our builds. Put on one zero, their energies agreed within 0.13 meV per atom in nine of ten, but about one magnetic run in fifty ended in another state."}, "notes": ["A learned potential took the relaxation's first steps, and DFT finished it. No distortion of lower symmetry was looked for, except any that an order of spins or orbitals brings, so the crystal may be unstable against one.", "The hull is built from a list of measured and predicted phases of these elements, in the same method. Most of those were relaxed by a learned potential and then loosely by DFT, which in a few left the potential's cell as it was.", "In our tests the cohesive energies of 22 transition metals missed by 0.4 eV per atom on average, and a compound carries its elements' errors in proportion.", "A label such as Cl1 counts that element's sites, in the structure's order.", "The formation energy is relative to bcc Cs, fcc Ag and Cl₂ molecules.", "r²SCAN+rVV10 puts Cu's and Ag's filled d levels too high, so such a compound's gap is typically 1 to 2 eV too narrow, and can close."], "values": {"formation_energy_eV_per_atom": -1.514, "energy_above_hull_meV_per_atom": 0, "cohesive_energy_eV_per_atom": 3.16, "band_gap_eV": 2.88, "gap_is_direct": false, "least_direct_gap_eV": 3.17, "density_g_per_cm3": 4.25, "volume_Å3_per_atom": 30.46, "magnetic_order": "none", "dimensions_of_bonding": 3, "is_polar": false, "nearest_neighbours_Å": {"Ag–Cl": 2.5, "Cs–Cl": 3.4}, "neighbours": {"Cs": "9 Cl (1 at 3.40, 4 at 3.60 and 4 at 3.79 Å)", "Ag": "5 Cl (1 at 2.50 and 4 at 2.69 Å) [AgCl₅ square pyramid]", "Cl1": "4 Ag at 2.69 Å and 4 Cs at 3.79 Å", "Cl2": "1 Ag at 2.50 Å and 5 Cs (1 at 3.40 and 4 at 3.60 Å)"}, "shortest_distances_of_other_pairs_Å": {"Cs–Ag": 3.84}, "lowest_mixture_of_other_formulas": [{"formula": "Cs2AgCl3", "space_group": "Pnma", "share_of_atoms": 0.75, "formation_energy_eV_per_atom": -1.786, "structure_is_from": "the Materials Project"}, {"formula": "AgCl", "space_group": "Fm-3m", "share_of_atoms": 0.25, "formation_energy_eV_per_atom": -0.673, "structure_is_from": "the Materials Project"}], "energy_above_that_mixture_meV_per_atom": -7}, "measured": ["Measured on CsAgCl2 (Cmcm): band gap 4.17 eV (powder, UV-vis absorption).", "Measured on CsAgCl2 (Cmcm): optical gap 4.38 eV (powder, indirect, microcrystals grown with NaCl additive (Na/Ag = 0.5), Tauc plot).", "Measured on CsAgCl2 (Cmcm): optical gap 4.17 eV (powder, UV-vis spectrum).", "Measured on CsAgCl2 (Cmcm): volume 29.84 Å³/atom (diffraction)."], "structure": {"origin_choice": 2, "cell": {"a": 5.001, "c": 9.742}, "sites": [["Cs", "2c", 0.25, 0.25, 0.2917], ["Ag", "2c", 0.25, 0.25, 0.8976], ["Cl", "2a", 0.75, 0.25, 0], ["Cl", "2c", 0.25, 0.25, 0.6408]], "relaxed_in": "r²SCAN+rVV10", "before_relaxation": {"source": "a calculated one from the Materials Project", "space_group": "P4/nmm", "origin_choice": 2, "cell": {"a": 5.068, "c": 9.859}, "sites": [["Cs", "2c", 0.25, 0.25, 0.2953], ["Ag", "2c", 0.25, 0.25, 0.9011], ["Cl", "2a", 0.75, 0.25, 0], ["Cl", "2c", 0.25, 0.25, 0.6453]]}}, "notes_on_the_results": {"notes": ["Through its 5 Cl, Ag shares edges with 4 Ag, and corners with 4 Ag (Ag–Cl–Ag 137°). That count leaves out Cs.", "Another structure of this formula, a measured one (COD 1509264) in space group Cmcm, lies 3 meV per atom below the crystal, which counts as a tie, and its volume is about 4% smaller.", "The relaxed crystal is itself among the listed phases, one from the Materials Project, and the Materials Project or the COD lists a sample in its space group.", "No moments survive from a start with parallel spins.", "The band gap is indirect, from M to Γ. The least direct gap lies at Γ."]}, "run_times": {"relaxation_and_ground_state": ["r²SCAN+rVV10 single point, 2 runs (8 atoms): 8 s (75 k-points, spin-polarised) and 12 s (192 k-points) on 4 vCPUs (AMD EPYC).", "r²SCAN+rVV10 relaxation (8 atoms, 75 k-points, 5 steps): 11 s on 4 vCPUs (AMD EPYC).", "r²SCAN+rVV10 single point with band energies, 2 runs (8 atoms, 75 k-points): 6 s (bands at 6 k-points) and 9 s (bands at 43 k-points) on 4 vCPUs (AMD EPYC).", "Together these used 3.1 vCPU-minutes."]}}